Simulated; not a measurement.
{"material": "amorphous La₇₃Y₁₈Ba₉ oxide", "nominal_atomic_percent": {"Ba": 3.67, "La": 29.74, "O": 59.27, "Y": 7.33}, "how_its_cells_were_made": "The learned potential PET-MAD-S 1.6 cooled 6 melts of about 98 atoms (starting temperature 3600 to 4200 K) at 83 to 720 K/ps, with its pressure corrected to DFT's, to 45% of their starting temperature, and then to 300 K in a few ps. VASP, in r²SCAN+rVV10 without spin, then relaxed each glass's atoms and volume at 0 K. Springs kept the hot anions from pairing. So fast a quench leaves more disorder than a real glass has, and the composition may really crystallise or unmix.", "cell": "Number 5 of 6. One cell's values scatter about the glass's.", "atoms_in_the_cell": {"Ba": 3, "La": 29, "O": 57, "Y": 7}, "structure": {"method": "A learned potential's quench, last relaxed in r²SCAN+rVV10 by our DFT code.", "cubic_cell_side_angstrom": 11.795, "positions_angstrom": {"Ba": [[7.37, 9.07, 9.35], [3.33, 10.99, 8.8], [9.26, 0.84, 11.43]], "La": [[2.06, 6.01, 9.12], [10.63, 9.87, 2.23], [1.87, 2.64, 3.17], [0.69, 2.81, 9.93], [2.08, 5.2, 5.67], [8.77, 6.86, 0.93], [6.24, 9.16, 2.15], [10.42, 3.48, 2.82], [10.34, 7.36, 7.71], [1.55, 8.77, 6.48], [6.9, 3.5, 1.16], [3.58, 2.97, 0.07], [11.09, 6.86, 3.91], [4.69, 5.96, 3.04], [10.61, 3.17, 7.07], [0.82, 5.62, 0.83], [7.24, 5.28, 7.54], [5.34, 2.9, 5.19], [4.84, 2.83, 8.82], [9.64, 4.9, 10.28], [5.41, 6.31, 11.03], [11.41, 11.77, 4.91], [11.12, 11.45, 8.41], [4.97, 7.6, 6.39], [2.26, 1.75, 6.72], [8.28, 9.54, 5.44], [0.07, 8.57, 10.92], [1.14, 0.01, 0.49], [2.48, 8.94, 3.19]], "O": [[6.08, 7.85, 4.2], [5.94, 6.82, 8.65], [9.49, 5.14, 7.89], [9.37, 11.1, 3.97], [9.6, 5.0, 4.29], [7.5, 11.74, 9.66], [7.15, 5.6, 2.32], [3.1, 7.09, 4.53], [0.21, 5.21, 10.45], [8.92, 8.01, 3.18], [6.89, 2.95, 7.64], [4.96, 9.83, 10.34], [0.64, 8.18, 8.58], [6.74, 10.37, 6.89], [9.95, 9.63, 7.12], [7.4, 11.29, 1.2], [4.54, 10.65, 1.15], [3.45, 4.18, 3.91], [10.13, 4.81, 0.98], [0.95, 4.21, 7.67], [10.59, 10.33, 0.03], [4.65, 0.93, 7.3], [3.5, 10.59, 4.08], [0.34, 1.6, 7.95], [3.85, 9.53, 6.7], [2.24, 7.22, 11.19], [4.2, 7.82, 1.63], [0.23, 9.26, 4.22], [3.49, 1.43, 4.62], [1.79, 10.24, 10.57], [0.02, 0.38, 2.64], [3.7, 3.6, 6.86], [7.35, 5.04, 11.09], [6.88, 1.09, 5.36], [9.66, 0.88, 6.94], [4.78, 4.72, 0.98], [5.67, 1.98, 11.34], [2.92, 1.78, 9.76], [8.22, 7.27, 6.32], [0.6, 5.03, 3.21], [6.21, 10.83, 3.78], [0.37, 2.34, 5.04], [6.15, 5.22, 5.4], [8.73, 2.19, 2.03], [2.91, 1.27, 1.57], [1.06, 11.09, 6.8], [5.88, 2.04, 2.81], [1.41, 9.6, 1.29], [0.18, 6.8, 5.98], [6.98, 7.99, 0.13], [11.64, 0.78, 10.56], [1.27, 3.32, 0.76], [3.84, 4.66, 10.04], [11.17, 7.52, 1.39], [2.95, 6.8, 7.18], [9.74, 7.4, 10.09], [10.15, 2.89, 9.46]], "Y": [[7.65, 0.62, 3.26], [4.4, 0.32, 2.77], [3.35, 9.13, 11.74], [5.01, 11.17, 5.69], [7.76, 6.3, 4.31], [7.5, 0.78, 7.46], [5.99, 11.58, 11.37]]}}, "density": {"method": "The volume that VASP's r²SCAN+rVV10 gave after the learned potential's quench.", "known_error": "It was 4% from the measured density (root mean square) in 45 oxide glasses and dense films.", "g_per_cm3": 6.05}, "thermal_conductivity": {"method": "Calculated by the harmonic theory of Allen and Feldman, in r²SCAN+rVV10 without spin, by our plane-wave PAW DFT code. That relaxed the cell's atoms again at its volume, to 0.003 eV/Å, and found its force constants by perturbation theory, at 500 eV and Γ. They were interpolated to 4×4×4 wavevectors, with the long-ranged forces of the Born charges. A mode's diffusivity sums its couplings to the others by the heat flux, and we gave that sum's delta function a Gaussian's standard deviation of 0.81 meV, which is four spacings of the lower half of the modes. The modes have Bose–Einstein statistics, and the structure is frozen at every temperature. Anharmonicity, the long free paths of sound waves, any electrons' heat and a film's interfaces are left out.", "known_error": "It usually reads low, and it failed its check on films. For about 55 bulk oxide glasses at room temperature, it gave a median 0.8 of the measured value, and 0.65 to 1.1 for eight in ten. About a quarter of those were measured as diffusivities, which we multiplied by our own heat capacities. For 19 oxide and nitride films the median was 0.8 too, but that range was 0.5 to 1.6, and it predicted the changes between one laboratory's films no better than assuming none. In–Zn and In–Ga–Zn oxides read 0.45 to 0.75, and no oxide of Hf or Zr could be checked. Other temperatures are nearly unchecked, and the cold values can be much lower still, as Si₃N₄'s was at 100 K.", "at_300_k_w_per_m_k": 0.72, "along_x_y_and_z_at_300_k_w_per_m_k": [0.683, 0.72, 0.756], "by_temperature_w_per_m_k": {"100 K": 0.437, "150 K": 0.563, "200 K": 0.641, "250 K": 0.689, "300 K": 0.72, "400 K": 0.755, "500 K": 0.773, "600 K": 0.783}}, "dielectric_response": {"method": "Perturbation theory in r²SCAN+rVV10 by our DFT code, on a shifted 2×2×2 mesh, with the ions' part from the harmonic modes at Γ. One soft mode can dominate that part in a cell.", "known_error": "These weren't themselves checked against measurements. In 356 oxide cells both constants were a median 2% above those of a method in VASP, whose static constant erred by about 25% against measured oxides. That one was 1.6 to 1.8 times too high for five of nine films with much La or Zr, and only 0.4 to 0.6 of the four highest measured constants, those of Nb₂O₅, SrTa₂O₆, LaLuO₃ and a bismuth borate.", "electronic_dielectric_constant": 4.26, "static_dielectric_constant": 27.7, "mean_born_charges_e": {"Ba": 2.75, "La": 4.01, "O": -2.64, "Y": 3.73}}, "notes_on_the_results": {"remarks": ["1 of the 6 melts showed Bragg peaks at first, and ended amorphous only when cooled again, faster."]}, "run_times": ["r²SCAN+rVV10 relaxation, perturbation theory with a field and Allen–Feldman sums in our DFT code (96 atoms): 718 s on 16 vCPUs (AMD EPYC)."]}